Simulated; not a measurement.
{"formula": "Sr2Zr3O8", "space_group": "C2/m", "property": "point defect", "of": {"defect": "Nb on Zr's site", "site": ["Zr", "4h", 0, 0.2631, 0.5]}, "method": {"name": "HSE06 supercell at one k-point, with the atoms held where r²SCAN left them after a search in PBEsol, and corrected for its size", "program": "VASP 6.6.1, with our DFT code for the band gap and the permittivities, and pydefect 0.10.1 for the correction"}, "notes": ["VASP then ran HSE06 on five of the defect's structures and on the perfect cell, with the atoms held. Those are the states that were stable in r²SCAN or might become so, with any other spin that lay lowest in PBEsol but that neither of the two could hold, and the hybrid hasn't tested any other charge. The valence-band top is the perfect cell's highest level, moved by r²SCAN's step from its k-point to the true top, and the gap of 5.5 eV is HSE06's by our DFT code.", "Where Nb has a partly filled d or f shell, its levels are less sure, since its structures and spins come from semilocal functionals, and a hybrid too can misplace such a shell.", "Each charge's spin was chosen at a k-point that splits degenerate levels, and in PBEsol unless another came close there, so a higher one may be the true one. Only the nearest neighbours are listed, so longer bonds may be left out.", "The remaining notes are on the crystal's structure and ground state.", "The gap in r²SCAN is typically 20 to 30% too narrow, by our tests."], "caution": "Some of these results are doubtful; see the notes after them.", "values": {"host_band_gap_eV": 5.5, "stable_charges": [1, 0, -1], "further_charges_may_be_stable": true, "transition_levels": [{"charges": "+1/0", "above_valence_band_eV": 4.06, "below_conduction_band_eV": 1.44}, {"charges": "0/-1", "above_valence_band_eV": 4.79, "below_conduction_band_eV": 0.72}]}, "structure": {"cell": {"a": 11.857, "b": 6.581, "c": 5.492, "beta": 110.93}, "sites": [["Sr", "4i", 0.2801, 0, 0.842], ["Zr", "2a", 0, 0, 0], ["Zr", "4h", 0, 0.2631, 0.5], ["O", "4i", 0.0966, 0, 0.4079], ["O", "4i", 0.3972, 0, 0.5465], ["O", "8j", 0.1037, 0.2163, 0.8916]], "relaxed_in": "r²SCAN", "starting_structure": "a guess, made by putting other elements into a structure that a learned potential had relaxed, and scaling its cell"}, "ground_state": {"method": "r²SCAN", "program": "our DFT code", "energy_above_hull_meV_per_atom": 62, "magnetic_order": "none"}, "notes_on_the_results": {"notes": ["Charges from +1 to −3 were calculated, in a supercell of 65 atoms whose images lie 10.0 Å apart. There, at one mean-value k-point, away from Γ, VASP relaxed 20 defect structures with PBEsol, and then, with r²SCAN, the best at each charge that the defect held. A relaxation stops, often at its first step in the second functional, once it is predicted to gain under 4 meV more in the first or 8 meV in the second, and that gain is counted. One that runs out of steps may have up to 50 meV left. The size correction (after Kumagai and Oba) uses a static permittivity of 9.8 to 19.8 by axis. Of two sites it is on the one that is lowest at a charge of +1, by 0.05 eV in PBEsol. Its other charges were started only there, and on another site its levels may differ.", "The study in r²SCAN has these doubts. At a charge of −2, but for the move of the conduction-band bottom to HSE06's, electrons are bound hardly more deeply than in the perfect crystal, if at all, and may lie on the host. So that charge isn't counted. Whether a charge more negative than −1 is stable isn't known, since that turns on an energy that this method can't give. The hybrid ran only on its structures, so a level beside a charge of −2 isn't settled here either.", "As the Fermi level rises through the gap, the defect's charge goes from +1 to 0, then −1. (+1/0) lies 4.06 eV above the valence-band top and 1.44 eV below the conduction-band bottom. (0/−1) lies 4.79 eV above the valence-band top and 0.72 eV below the conduction-band bottom.", "Counting from the valence-band top, the study from r²SCAN's energies, in the same gap, has (+1/0) at 4.17 eV; (0/−1) at 4.75 eV; (−1/−2) at 5.45 eV. Not all of that study's levels are settled.", "At a charge of +1, it has 6 O at 1.95 to 2.17 Å, where Zr had 6 O at 2.05 to 2.23 Å. At a charge of 0, with one unpaired electron and 85% of the atoms' spin on one Nb, it has 6 O at 2.00 to 2.28 Å, where Zr had 6 O at 2.05 to 2.23 Å. At a charge of −1, with two unpaired electrons and 87% of the atoms' spin on one Nb, it has 6 O at 2.10 to 2.31 Å, where Zr had 6 O at 2.05 to 2.23 Å.", "HSE06 often makes so wide a gap too narrow, by a few tenths of an eV or, in the widest, by over 2 eV, so levels may lie further from one edge or both than is given, and one just inside the true gap may be missed."], "on_the_method": {"known_error": "Twenty donors' levels were 0.13 eV from measured ones on average, but the eight deeper than 0.1 eV were 0.3 off and the worst 1.2."}}, "run_times": {"this_property": ["Our DFT code, r²SCAN single point (13 atoms, 48 k-points): 6 s on 4 vCPUs (AMD EPYC).", "Our DFT code, HSE06 single point with band energies (13 atoms, 30 k-points, bands at 6 k-points): 82 s on 16 vCPUs (AMD EPYC).", "Our DFT code, r²SCAN single point with band energies (13 atoms, 100 k-points, bands at 4 k-points): 10 s on 4 vCPUs (AMD EPYC).", "Our DFT code, r²SCAN DFPT Γ-point phonons, permittivity and Born charges with their ground state (13 atoms, 48 k-points, further k-points of its own for the field's response): 20 s on 16 vCPUs (AMD EPYC).", "pydefect, finite-size charge corrections, 26 runs: 2 to 4 s each on 4 vCPUs, summing to 63 s.", "Its runs, timed or not, include those on the perfect crystal, and the semilocal search for the defect's structures."]}}